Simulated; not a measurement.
{"step": "AlClI3* → AlClI2* + I*", "face": "CoAl(110)", "about": "Part of a network of reactions for the thermal atomic layer deposition of CoAl on itself. The slab was cut from the crystal at rev-vdW-DF2's lattice (a = 2.839 Å), and is 6.2 Å thick, with its lowest 50% of atoms held and Al and Co outermost. It's the face that NiAl and RhAl have lowest in rev-vdW-DF2, and its surface energy is 5% above that of CoAl's own lowest, (210), at the middle of the film's range of chemical potentials. In rev-vdW-DF2's tests of this slab with Cl, CO and an adatom, a finer k-mesh than the energies' moved an energy of adsorption by up to 0.02 eV (0.8%), a wider cell (where the site was the same) by 0.006 eV (0.3%), and more held layers by 0.04 eV (1.9%), where the percentages are of those energies' mean size. The clean slab has no moment in rev-vdW-DF2, but r²SCAN+rVV10 has a magnetic state that is 41 meV an atom lower, which isn't used.", "method": "Plane-wave PAW DFT in our DFT code. rev-vdW-DF2 made the structures and vibrations, from starts that learned potentials proposed, and r²SCAN+rVV10, optB88-vdW and RPBE are single points on those structures. optB88-vdW is close kin to rev-vdW-DF2, so their agreement shows little, and RPBE has no dispersion, so it binds large fragments too weakly. A star marks what is adsorbed. Each fragment is alone in its cell on a clean face, where a film that grows is crowded and rough. Energies are electronic, with no zero-point energy unless they say so. The slab is Al32Co32, with its lowest 32 atoms held, in a cell of 0.91 nm² by 25 Å, with a dipole correction. Its k-mesh is 2×2 shifted for structures and 3×3 shifted for energies, which are extrapolated from a Gaussian smearing of 0.2 eV. Each energy had a search for lower electronic states. rev-vdW-DF2's also tested for a magnet, and the other methods have spin only where it found one. Wavenumbers are with the slab held still, so by the reduced mass the stretch of a bond to one of its atoms is too low, by up to about half where that atom is much the lighter. Reactants and products are each at their lowest found, and apart, from runs that aren't among those timed here. Atoms count as bonded within 1.22 times the sum of their covalent radii plus 0.1 Å, and hollows of different stacking aren't told apart.", "search": "The learned potential PET-MAD began 18 scans and 40 guesses with the bonds half made, and refined the lowest, which it also tried at 24 other places. Another learned potential climbed from 32 copies of the lowest tops. DFT tried 2 of the lowest paths, and a lower one may exist. Moves between sites and conformers are taken to be faster than the step. One calculator jumped between all these structures, which is the likely cause of any warning on its trajectory's energy.", "known_errors": ["Against 15 barriers of small molecules on Ru, Rh, Ir and NiAl, derived from measurements (three are those of functionals that match molecular beams, one of them RPBE), the mean absolute error was 0.41 eV (46% of the mean size) in rev-vdW-DF2, 0.50 (55%) in r²SCAN+rVV10, 0.35 (39%) in optB88-vdW and 0.16 (18%) in RPBE. On average rev-vdW-DF2 put the 7 from the gas 0.56 eV (77%) too low, the 5 splittings on the surface 0.29 eV (31%) too low and the 3 recombinations 0.28 eV (22%) too high. In rev-vdW-DF2, 29 differences between them of over 0.2 eV (0.87 on average) were 58% off, and 86% had the right sign. So rev-vdW-DF2 missed our pass mark (0.2 eV and 25%, with differences under 50% off and 85% right in sign). RPBE met it. Trends between faces are barely tested. No measured case had a halogen, a precursor or a large ligand, or was on Mo or a silicide.", "In all 26 whole reactions that were checked against tabulated enthalpies (of metal halides, carbonyls and RuO₄), all four methods put the way from the gaseous precursor to the film too far uphill, by a mean 1.6 to 1.9 eV a molecule (47% to 57% of the mean size). Their spread doesn't show this error, and how it's shared among the steps is unknown.", "A random 162 steps were searched again on PET-MAD alone, about three times as hard and from another seed. In rev-vdW-DF2 its top was over 0.1 eV lower (about 14% of a typical barrier) in 24, and that much higher in 11. Only 10 of the lower ones were converged saddles that lead to the products, and those were at most 0.5 eV lower.", "As a test of the program alone, VASP made r²SCAN+rVV10 single points on the same structures for 1099 steps of smaller fragments without spin. Its barriers differed from our DFT code's by a mean 0.004 eV (0.6% of their mean size), and by at most 0.03."], "outcome": "The top is a saddle that was converged on DFT's forces, with a negative curvature along its mode. DFT relaxations from its two sides gave the structures before and after it. Those could stop at 0.05 eV/Å, so either may be a shelf and no true minimum. The saddle's mode hardly changes the reacting Al–I distance, so it's mainly another motion, such as a turn, a slide or an approach to the slab.", "top_above_the_reactants_eV": {"rev-vdW-DF2": 0.06, "r²SCAN+rVV10": 0.07, "optB88-vdW": 0.1, "RPBE": 0.1, "range": "0.04 eV, of values near zero (0.04 eV without RPBE)"}, "reaction_energy_eV": {"rev-vdW-DF2": -1.73, "r²SCAN+rVV10": -1.89, "optB88-vdW": -1.57, "RPBE": -1.59, "range": "0.32 eV, 19% of their mean size (0.32 eV without RPBE)", "signs": "agree"}, "rates": {"about": "By transition-state theory, at kT/h over the highest in free energy of the top and the two sides, with no tunnelling, diffusion or count of equivalent paths. Where two fragments meet, a constant is per site, and is to be multiplied by both coverages. The adsorbate's atoms vibrate harmonically on a rigid slab, with imaginary modes and those under 50 cm⁻¹ raised to that, which understates the entropy of what is loosely bound.", "°C": [200, 300, 400], "forward": {"rev-vdW-DF2_zero_point_change_to_the_top_eV": -0.01, "rev-vdW-DF2_prefactor_over_the_top_at_300_°C_per_s": "2.1e+12", "log10_rate_constant_per_s": {"rev-vdW-DF2": [11.8, 11.9, 12.0], "r²SCAN+rVV10": [11.7, 11.8, 11.9], "optB88-vdW": [11.4, 11.5, 11.7], "RPBE": [11.4, 11.5, 11.7], "range": [0.4, 0.4, 0.3], "range_without_RPBE": [0.4, 0.4, 0.3]}}, "backward": {"rev-vdW-DF2_zero_point_change_to_the_top_eV": -0.01, "rev-vdW-DF2_prefactor_over_the_top_at_300_°C_per_s": "3.1e+12", "log10_rate_constant_per_s": {"rev-vdW-DF2": [-6.5, -3.2, -0.9], "r²SCAN+rVV10": [-8.2, -4.6, -2.1], "optB88-vdW": [-5.3, -2.1, 0.0], "RPBE": [-5.4, -2.3, -0.1], "range": [2.9, 2.5, 2.1], "range_without_RPBE": [2.9, 2.5, 2.1]}}}, "in_rev-vdW-DF2": {"apart": {"AlClI3*": "I to 1 Co (×2); I to 2 Al and 2 Co", "AlClI2*": "Al to 2 Al and 2 Co; I to 2 Al and 2 Co (×2)", "I*": "I to 2 Al and 2 Co"}, "along_the_path": {"before": {"eV_against_the_top_on_the_structures_mesh": -0.07, "parting_Al1–I5_Å": 2.72, "bonded": "I to 1 Co (×2); I to 2 Al and 2 Co"}, "top": {"eV_against_the_top_on_the_structures_mesh": 0.0, "parting_Al1–I5_Å": 2.73, "bonded": "I to 1 Co; I to 2 Al and 2 Co (×2)"}, "after": {"eV_against_the_top_on_the_structures_mesh": -1.85, "parting_Al1–I5_Å": 3.86, "bonded": "Al to 2 Al and 2 Co; I to 2 Al and 2 Co (×3)"}}, "at_the_top": {"bonds_to_the_slab_Å": {"I3–Co(s)": [2.61], "I4–Co(s)": [2.64, 2.9], "I4–Al(s)": [3.18, 3.22], "I5–Co(s)": [2.62, 2.65], "I5–Al(s)": [2.99, 3.22]}, "own_bonds_Å": {"Al1–Cl2": 2.13, "Al1–I3": 2.6, "Al1–I4": 2.67, "Al1–I5": 2.73}, "bader_charge_e": -0.37, "bader_charges_e": {"Al1": 2.0, "Cl2": -0.8, "I3": -0.54, "I4": -0.53, "I5": -0.5}, "work_function_eV": {"clean": 5.0, "with_it": 4.77}, "d_band_centre_of_the_bonded_atoms_when_clean_eV": -0.72, "largest_move_of_a_slab_atom_Å": 0.21, "wavenumbers_cm-1": "53i 28 40 41 48 63 77 81 94 101 109 123 244 289 481", "structure_Å": "Al1 0.00 0.00 3.02; Cl2 -0.37 0.01 5.12; I3 2.30 1.10 2.50; I4 -0.29 -2.55 2.29; I5 -1.91 1.75 2.13; Co(s) 2.08 0.81 -0.08; Al(s) 1.31 -3.93 -0.10; Al(s) -2.15 -1.52 -0.13; Co(s) -1.21 -3.83 -0.15; Co(s) 0.35 -1.62 -0.10; Al(s) -3.76 3.14 -0.10; Al(s) -0.35 0.70 -0.20; Co(s) -2.85 0.82 -0.13; Co(s) -1.27 3.01 -0.12"}}, "run_times": ["a search for a fragment's poses with the learned potential PET-MAD (69 atoms): 566 s on 16 vCPUs (AMD EPYC).", "a search for a step's saddles with the learned potential PET-MAD (69 atoms): 799 s on 16 vCPUs (AMD EPYC).", "rev-vdW-DF2 search for a saddle and its ends in our DFT code, with the learned potential PET-MAD choosing the steps (69 atoms): 378 s on 16 vCPUs (AMD EPYC).", "rev-vdW-DF2 relaxation of a slab in our DFT code (64 atoms): 17 s on 16 vCPUs (AMD EPYC).", "rev-vdW-DF2 single point on a slab in our DFT code, with a search for lower electronic states, 3 runs (64 to 69 atoms): 11 to 307 s each on 16 vCPUs (AMD EPYC).", "r²SCAN+rVV10 single point on a slab in our DFT code, with a search for lower electronic states, 2 runs (64 to 69 atoms): 66 to 89 s each on 16 vCPUs (AMD EPYC).", "optB88-vdW single point on a slab in our DFT code, with a search for lower electronic states, 2 runs (64 to 69 atoms): 23 to 26 s each on 16 vCPUs (AMD EPYC).", "RPBE single point on a slab in our DFT code, with a search for lower electronic states, 2 runs (64 to 69 atoms): 18 to 20 s each on 16 vCPUs (AMD EPYC).", "searches for saddles and their ends with a learned potential, and not DFT (69 atoms): 31 s on one shared H100.", "rev-vdW-DF2 force constants of an adsorbate by finite differences in our DFT code (69 atoms): 298 s on 16 vCPUs (AMD EPYC)."]}